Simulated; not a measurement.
{"formula": "RbPaV2O8", "space_group": "P-3m1", "property": "orbital make-up of the electronic states", "method": {"name": "r²SCAN, with Löwdin's projections of the states", "program": "our DFT code", "known_error": "In our tests on 61 crystals, our DFT code and VASP agreed within 0.05 eV on a centre and 1 point on a share nine times in ten, but another choice of orbitals often changes a share by 10 to 60% of itself, and typically moves a centre by 0.1 eV, or by 0.3 for an early metal's d and 0.7 for a metal's p."}, "notes": ["Our DFT code projects the states on free atoms' orbitals, made orthogonal by Löwdin's method, and our own script averages over energy, so counts and shares are approximate.", "A shell's centre is the mean energy of the middle 80% of its filled states, over all its element's atoms, and its marks are the means around their 10% and 90% points. Its count includes its share of the bonds, so a formally empty shell has one too.", "What a shell has below the lowest energy that is counted, as in the 2s bands of N, O and F, is left out, so its count can be short.", "Energies are from the valence-band top, and states are counted down to −12 eV, or −17 for Rb 4p. A shell may have gaps between its marks, so its centre is a mean and needn't be a level. Weight in a distant band can pull a mark far out, and the centre too.", "In reality the 5f states of Pa are much changed by spin–orbit coupling and by correlation, which are left out, so their figures are only a rough guide.", "The shares of the highest filled and the lowest empty state are means over any states that are degenerate with them. Those within 0.3 eV can differ, since a flatter band nearby can outweigh that state.", "The rest of the states lies in shells that aren't named, such as most elements' outer s, or in no orbital, as between the atoms. Most metals' empty p shells aren't projected on, so their neighbours' counts and shares take in part of that weight.", "The d shell of Pa is wide enough to take in part of the neighbours' states, so its weight in the filled states can be too high.", "These states are calculated without spin–orbit coupling, which would split Rb 4p.", "The remaining notes are on the crystal's structure and ground state.", "Few compounds of Pa have been made, so a missing competing phase is likelier than usual.", "Where empty 5f levels set the gap, that in r²SCAN can be far narrower than a hybrid functional's, and we haven't tested it against measurement."], "values": {"filled_shells": {"Rb 4p": {"electrons_per_atom": 6.0, "centre_eV": -8.08, "lower_mark_eV": -8.1, "upper_mark_eV": -8.0}, "Pa 6d": {"electrons_per_atom": 1.5, "centre_eV": -2.85, "lower_mark_eV": -4.0, "upper_mark_eV": -1.2}, "Pa 5f": {"electrons_per_atom": 1.5, "centre_eV": -1.84, "lower_mark_eV": -2.8, "upper_mark_eV": -0.6}, "V 3d": {"electrons_per_atom": 2.9, "centre_eV": -2.63, "lower_mark_eV": -3.8, "upper_mark_eV": -1.5}, "O 2p": {"electrons_per_atom": 4.7, "centre_eV": -1.7, "lower_mark_eV": -3.4, "upper_mark_eV": -0.3}}, "shares_within_0.3_eV_of_the_valence_band_top_percent": {"O 2p": 96, "V 3d": 1, "Pa 5f": 1, "the rest": 2}, "shares_within_0.3_eV_of_the_conduction_band_bottom_percent": {"Pa 5f": 55, "V 3d": 34, "O 2p": 7, "Pa 6d": 1, "the rest": 2}, "shares_of_the_highest_filled_state_percent": {"O 2p": 98, "V 3d": 1, "the rest": 1}, "shares_of_the_lowest_empty_state_percent": {"Pa 5f": 45, "V 3d": 45, "O 2p": 6, "the rest": 3}}, "structure": {"cell": {"a": 5.827, "c": 7.821}, "sites": [["Rb", "1a", 0, 0, 0], ["Pa", "1b", 0, 0, 0.5], ["V", "2d", "1/3", "2/3", 0.2581], ["O", "2d", "1/3", "2/3", 0.0524], ["O", "6i", 0.1698, 0.8302, 0.3319]], "relaxed_in": "r²SCAN", "starting_structure": "a calculated one from the Alexandria database"}, "ground_state": {"method": "r²SCAN", "program": "our DFT code", "energy_above_hull_meV_per_atom": 0, "magnetic_order": "none"}, "notes_on_the_results": {"notes": ["The highest energy at which Rb 4p holds most of the states is −7.99 eV, and the next band begins 3.95 eV above that."]}, "run_times": {"this_property": ["Our DFT code, r²SCAN single point with density of states (12 atoms, 100 k-points, 847-point k-mesh for the density of states): 19 s on 16 vCPUs (Intel Xeon)."]}}